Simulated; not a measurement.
{"formula": "HfRu4Al3", "space_group": "Pmmm", "property": "optical response and colour of a metal", "method": {"name": "r²SCAN", "program": "dft", "known_error": "In our tests on 21 metals, its reflectance near 633 nm missed the measured one by 4 percentage points in the median, but by 19 to 28 in copper, TiN and AuAl₂, and in an earlier test by 38 in VN."}, "notes": ["The spectrum is that of independent particles, without local fields or spin–orbit coupling. The free electrons' damping isn't calculated, but taken as 0.1 eV. The transitions between bands are smeared by 0.1 eV, and their lifetimes, which would smooth peaks and dips, are left out.", "A reflectance is a flat surface's at normal incidence, and the colour is that of its mirror reflection in daylight. They and ε are means over polarisations. The film is free-standing and has that mean ε, and the sunlight is AM1.5G. The sphere is far smaller than the wavelength, and a value for a range is a mean over photon energy. The dip is the lowest clear local minimum from 390 to 750 nm, and its place is only rough.", "The lowest plasmon is taken as the first energy at which ε₁ rises through zero with an ε₂ under 2, or under 5 if that zero is sharp. The strongest peak of energy loss can lie far higher. Over 8 eV ε₁ often grazes zero, so the plasmon can be many eV wide, and another zero could have counted. Its energy hasn't been tested against measurement."], "structure": {"cell": {"a": 3.094, "b": 4.296, "c": 8.553}, "sites": [["Hf", "1a", 0, 0, 0], ["Ru", "1f", 0.5, 0.5, 0], ["Ru", "1h", 0.5, 0.5, 0.5], ["Ru", "2s", 0.5, 0, 0.2601], ["Al", "1c", 0, 0, 0.5], ["Al", "2r", 0, 0.5, 0.256]], "relaxed_in": "r²SCAN", "starting_structure": "a calculated one from the Alexandria database"}, "values": {"unscreened_plasma_energy_of_free_electrons_eV": 5.33, "least_unscreened_plasma_energy_over_polarisations_eV": 4.46, "polarisation_of_plasmon_and_onset": "along a", "lowest_plasmon_eV": 19.44, "interband_onset_eV": null, "reflectance_percent": {"450 nm": 41, "550 nm": 36, "633 nm": 33, "650 nm": 33}, "permittivity_at_633_nm": {"ε1": 3.5, "ε2": 8.1}, "dip_in_reflectance": {"wavelength_nm": 640, "reflectance_percent": 33}, "interband_ε2": {"0.5 eV": 41, "0.75 eV": 32, "1 eV": 20, "1.25 eV": 15, "1.5 eV": 11, "2 eV": 8.1, "3 eV": 14, "5 eV": 10}, "colour_CIELAB": {"L*": 66, "a*": 0, "b*": -6, "C*": 6}, "sunlight_absorbed_by_an_opaque_piece_percent": 45, "daylight_through_a_10_nm_film_percent": 41, "width_of_hyperbolic_range_eV": 0.0, "absorption_of_a_small_sphere_in_water_um2_per_um3": {"400 to 700 nm": 14, "700 to 1350 nm": 9.8}, "mean_interband_ε2_from_800_to_2500_nm": 22}, "ground_state": {"method": "r²SCAN", "program": "dft", "energy_above_hull_meV_per_atom": 18, "magnetic_order": "none"}, "notes_on_the_results": {"notes": ["The free electrons' plasma energy is 5.33 eV (6.5 along a, 4.7 along b and 4.5 along c). The plasmon is given for light polarised along a, where the crystal conducts best. That polarisation's ε₁ first rises through zero at 1.77 eV, but with an ε₂ of 5.4 that is too damped to count as a plasmon. The lowest zero that is sharp, or has little loss, is the plasmon at 19.44 eV.", "Up to 8 eV, the mean ε₂ of the transitions between bands has a local peak of 15 at 3.9 eV. For light polarised along a, the ε₂ of the transitions between bands is already over 1 at 0.3 eV, the lowest energy that is looked at, so no onset is given. A clear window, in which it stays under 1 just above the plasmon, is looked for only where the plasmon lies under 5 eV.", "At 633 nm, depending on the polarisation, it reflects 29% along a, 36% along b and 34% along c, a contrast of 6 points by the unrounded values.", "Between 0.5 and 5 eV, a small sphere of it in water absorbs with its most prominent peak at 1.71 eV, where its cross-section for each volume is 23 μm² per μm³ and ε is −1.5 + 5.3i for the polarisation that absorbs most. By 5 eV that cross-section has risen further, to 48. The sphere's plasmon needs ε₁ near −3.5 and a small ε₂.", "From 4.64 eV to 5.48 eV, ε₁ is negative for one polarisation and positive for another, and that is the widest of several such stretches. But to count as hyperbolic it has to be larger in size than ε₂ in both, and no such range is 0.05 eV wide. Within that stretch it comes nearest at 4.88 eV, where ε is −0.20 + 10i along a, −1.3 + 12i along b and 1.1 + 10i along c."]}, "run_times": {"this_property": ["r²SCAN single point with independent-particle optics (8 atoms, 512 k-points, 112 bands, k·p interpolation between the k-points): 2.0 min on 4 vCPUs (AMD EPYC)."]}}